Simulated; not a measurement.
{"material": "amorphous Si₆₃Al₂₇B₁₀ oxide", "nominal_atomic_percent": {"Al": 9.59, "B": 3.55, "O": 64.48, "Si": 22.38}, "how_its_cells_were_made": "The learned potential PET-MAD-S 1.6 cooled 6 melts of about 100 atoms (starting temperature 4400 to 4500 K) at 120 K/ps, with its pressure corrected to DFT's, to 45% of their starting temperature, and then to 300 K in a few ps. VASP, in r²SCAN+rVV10 without spin, then relaxed each glass's atoms and volume at 0 K. Springs kept the hot anions from pairing. So fast a quench leaves more disorder than a real glass has, and the composition may really crystallise or unmix.", "cell": "Number 2 of 6. One cell's values scatter about the glass's.", "atoms_in_the_cell": {"Al": 9, "B": 3, "O": 62, "Si": 22}, "structure": {"method": "A learned potential's quench, last relaxed in r²SCAN+rVV10 by our DFT code.", "cubic_cell_side_angstrom": 10.826, "positions_angstrom": {"Al": [[8.99, 6.63, 1.81], [0.18, 7.26, 7.96], [8.57, 10.8, 5.84], [5.5, 6.21, 8.69], [1.41, 9.93, 1.55], [10.43, 1.68, 7.44], [6.51, 2.51, 4.45], [3.33, 3.48, 5.0], [8.17, 7.85, 9.77]], "B": [[1.05, 6.23, 1.53], [4.24, 1.11, 8.67], [7.0, 5.6, 0.16]], "O": [[3.82, 7.77, 3.98], [3.02, 1.16, 9.27], [5.82, 4.97, 0.45], [2.66, 4.44, 6.28], [4.89, 9.13, 5.96], [6.08, 2.16, 0.23], [5.95, 2.77, 2.86], [5.04, 10.81, 8.73], [5.73, 7.68, 7.87], [10.59, 6.04, 1.72], [1.9, 6.5, 2.6], [3.8, 2.02, 1.66], [8.41, 7.32, 3.28], [1.62, 6.19, 0.26], [3.56, 4.14, 3.44], [1.63, 10.24, 10.69], [7.13, 9.25, 9.59], [3.37, 4.4, 0.83], [3.97, 6.15, 9.83], [8.49, 4.97, 7.14], [2.72, 8.93, 1.97], [7.13, 0.69, 4.47], [0.15, 1.31, 1.04], [9.51, 7.46, 8.79], [6.99, 2.84, 6.93], [10.21, 2.18, 3.4], [0.43, 8.33, 6.64], [10.67, 9.32, 1.94], [1.73, 7.23, 8.73], [0.27, 5.47, 7.2], [2.52, 1.95, 4.81], [8.7, 8.07, 0.68], [7.09, 10.0, 7.1], [6.93, 6.45, 9.85], [9.33, 2.71, 8.21], [8.05, 5.49, 0.93], [2.01, 4.61, 8.89], [1.5, 3.17, 2.2], [3.67, 10.47, 4.16], [7.3, 3.68, 9.33], [7.97, 3.41, 4.38], [7.14, 7.66, 5.66], [10.07, 10.71, 7.09], [5.82, 0.33, 2.04], [8.19, 10.18, 2.33], [8.81, 2.16, 0.02], [9.36, 1.64, 5.76], [0.21, 1.13, 9.32], [5.35, 4.8, 7.7], [1.27, 10.49, 5.36], [9.36, 10.44, 10.76], [5.05, 3.08, 5.51], [10.26, 4.11, 5.23], [4.31, 6.85, 1.58], [0.95, 2.74, 7.24], [4.63, 2.24, 8.0], [9.53, 6.71, 5.5], [6.0, 9.24, 3.63], [7.37, 1.02, 9.05], [1.51, 0.52, 2.89], [8.93, 9.35, 4.97], [1.64, 10.3, 7.95]], "Si": [[6.83, 10.52, 3.12], [5.43, 3.31, 7.12], [5.42, 1.85, 1.69], [9.99, 1.09, 10.63], [6.23, 8.54, 6.63], [6.64, 10.46, 8.7], [9.42, 2.85, 4.65], [3.15, 7.51, 2.53], [1.52, 4.23, 7.38], [3.1, 3.43, 2.1], [2.25, 6.05, 9.62], [2.3, 0.44, 4.4], [4.37, 5.61, 0.58], [7.37, 2.25, 10.12], [8.08, 3.6, 7.88], [0.61, 1.88, 2.45], [9.23, 9.51, 1.28], [4.56, 9.14, 4.39], [1.69, 0.24, 9.36], [8.53, 7.79, 4.79], [0.65, 9.87, 6.73], [9.77, 5.31, 6.19]]}}, "density": {"method": "The volume that VASP's r²SCAN+rVV10 gave after the learned potential's quench.", "known_error": "It was 4% from the measured density (root mean square) in 45 oxide glasses and dense films.", "g_per_cm3": 2.47}, "thermal_conductivity": {"method": "Calculated by the harmonic theory of Allen and Feldman, in r²SCAN+rVV10 without spin, by our plane-wave PAW DFT code. That relaxed the cell's atoms again at its volume, to 0.003 eV/Å, and found its force constants by perturbation theory, at 500 eV and Γ. They were interpolated to 4×4×4 wavevectors, with the long-ranged forces of the Born charges. A mode's diffusivity sums its couplings to the others by the heat flux, and we gave that sum's delta function a Gaussian's standard deviation of 1.6 meV, which is four spacings of the lower half of the modes. The modes have Bose–Einstein statistics, and the structure is frozen at every temperature. Anharmonicity, the long free paths of sound waves, any electrons' heat and a film's interfaces are left out.", "known_error": "It usually reads low, and it failed its check on films. For about 55 bulk oxide glasses at room temperature, it gave a median 0.8 of the measured value, and 0.65 to 1.1 for eight in ten. About a quarter of those were measured as diffusivities, which we multiplied by our own heat capacities. For 19 oxide and nitride films the median was 0.8 too, but that range was 0.5 to 1.6, and it predicted the changes between one laboratory's films no better than assuming none. In–Zn and In–Ga–Zn oxides read 0.45 to 0.75, and no oxide of Hf or Zr could be checked. Other temperatures are nearly unchecked, and the cold values can be much lower still, as Si₃N₄'s was at 100 K.", "at_300_k_w_per_m_k": 0.983, "along_x_y_and_z_at_300_k_w_per_m_k": [1.08, 0.801, 1.07], "by_temperature_w_per_m_k": {"100 K": 0.463, "150 K": 0.664, "200 K": 0.805, "250 K": 0.907, "300 K": 0.983, "400 K": 1.08, "500 K": 1.15, "600 K": 1.19}}, "dielectric_response": {"method": "Perturbation theory in r²SCAN+rVV10 by our DFT code, on a shifted 2×2×2 mesh, with the ions' part from the harmonic modes at Γ. One soft mode can dominate that part in a cell.", "known_error": "These weren't themselves checked against measurements. In 356 oxide cells both constants were a median 2% above those of a method in VASP, whose static constant erred by about 25% against measured oxides. That one was 1.6 to 1.8 times too high for five of nine films with much La or Zr, and only 0.4 to 0.6 of the four highest measured constants, those of Nb₂O₅, SrTa₂O₆, LaLuO₃ and a bismuth borate.", "electronic_dielectric_constant": 2.34, "static_dielectric_constant": 4.93, "mean_born_charges_e": {"Al": 2.78, "B": 2.29, "O": -1.66, "Si": 3.22}}, "run_times": ["r²SCAN+rVV10 relaxation, perturbation theory with a field and Allen–Feldman sums in our DFT code (96 atoms): 317 s on 16 vCPUs (AMD EPYC)."]}